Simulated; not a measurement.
{"formula": "RbKHgZnAs2", "space_group": "P3m1", "property": "optical response and colour of a metal", "method": {"name": "r²SCAN+rVV10", "program": "dft", "known_error": "In our tests on 21 metals, its reflectance near 633 nm missed the measured one by 4 percentage points in the median, but by 19 to 28 in copper, TiN and AuAl₂, and in an earlier test by 38 in VN."}, "notes": ["The spectrum is that of independent particles, without local fields or spin–orbit coupling. The free electrons' damping isn't calculated, but taken as 0.1 eV. The transitions between bands are smeared by 0.1 eV, and their lifetimes, which would smooth peaks and dips, are left out.", "A reflectance is a flat surface's at normal incidence, and the colour is that of its mirror reflection in daylight. They and ε are means over polarisations. The film is free-standing and has that mean ε, and the sunlight is AM1.5G. The sphere is far smaller than the wavelength, and a value for a range is a mean over photon energy."], "caution": "Some of these results are doubtful; see the notes after them.", "values": {"unscreened_plasma_energy_of_free_electrons_eV": null, "polarisation_of_plasmon_and_onset": "none, as they are those of the mean ε", "lowest_plasmon_eV": null, "interband_onset_eV": null, "reflectance_percent": {"450 nm": 34, "550 nm": 32, "633 nm": 27, "650 nm": 27}, "permittivity_at_633_nm": {"ε1": 8.9, "ε2": 3.6}, "interband_ε2": {"0.5 eV": 5.4, "0.75 eV": 6.4, "1 eV": 6.6, "1.25 eV": 5.3, "1.5 eV": 4.4, "2 eV": 3.6, "3 eV": 9.3, "5 eV": 4.4}, "colour_CIELAB": {"L*": 63, "a*": -6, "b*": -4, "C*": 7}, "sunlight_absorbed_by_an_opaque_piece_percent": 70, "daylight_through_a_10_nm_film_percent": 51, "width_of_hyperbolic_range_eV": 0.0, "absorption_of_a_small_sphere_in_water_um2_per_um3": {"400 to 700 nm": 7.1, "700 to 1350 nm": 3.4}, "mean_interband_ε2_from_800_to_2500_nm": 5.7}, "structure": {"cell": {"a": 4.401, "c": 10.276}, "sites": [["Rb", "1a", 0, 0, 0], ["K", "1a", 0, 0, 0.4962], ["Hg", "1b", "1/3", "2/3", 0.7349], ["Zn", "1c", "2/3", "1/3", 0.2586], ["As", "1b", "1/3", "2/3", 0.2576], ["As", "1c", "2/3", "1/3", 0.7429]], "relaxed_in": "r²SCAN+rVV10", "starting_structure": "a calculated one from the Open Quantum Materials Database"}, "ground_state": {"method": "r²SCAN+rVV10", "program": "dft", "energy_above_hull_meV_per_atom": 39, "magnetic_order": "none"}, "notes_on_the_results": {"notes": ["In this method it is a semimetal, whose few free carriers depend on how the Fermi level is smeared. Their plasma energy comes out about 0.7 eV (0.9 across c and 0.1 along c), which is too rough to count as a value, and the plasmon gets none either.", "Up to 8 eV, the mean ε₂ of the transitions between bands has local peaks of 14 at 3.4 eV and 5.5 at 6.3 eV. It is already over 1 at 0.3 eV, the lowest energy that is looked at, so no onset is given.", "At 633 nm, by axis, ε is 10 + 5.4i across c and 6.3 + 0.07i along c. Depending on the polarisation, it reflects 31% across c and 18% along c, a contrast of 13 points.", "Between 0.5 and 5 eV, a small sphere of it in water absorbs with its most prominent peak at 4.64 eV, where its cross-section for each volume is 75 μm² per μm³ and ε is −2.5 + 4.9i for the polarisation that absorbs most. The sphere's plasmon needs ε₁ near −3.5 and a small ε₂.", "From 3.45 eV to 6.46 eV, ε₁ is negative for one polarisation and positive for another, and that is the widest of several such stretches. But to count as hyperbolic it has to be larger in size than ε₂ in both, and no such range is 0.05 eV wide. Within that stretch it comes nearest at 4.24 eV, where ε is −5.0 + 7.4i across c and 5.1 + 4.4i along c.", "The remaining notes are on the crystal's structure and ground state.", "The ground state's bands, in r²SCAN+rVV10, touch or overlap only slightly, and that functional can close a real gap."]}, "run_times": {"this_property": ["r²SCAN+rVV10 single point with independent-particle optics (6 atoms, 450 k-points, 88 bands, k·p interpolation between the k-points): 91 s on 4 vCPUs (Intel Xeon)."]}}